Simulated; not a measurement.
{"film": "amorphous InGaZnO₄", "defect": "one added H", "method": "Plane-wave PAW DFT in VASP 6.6.1, with the potentials In_d, Ga_d_GW, Zn, O and H, at 450 eV, in a periodic amorphous cell of about 72 metal atoms, made self-consistent at the one k-point (¼, ¼, ¼). Each run begins with a rough one in PBEsol, which in a charged cell gives a BRMIX warning, as it starts from neutral atoms. Every run is a single point at a structure that r²SCAN relaxed in our DFT code, in a cell that a learned potential had quenched. A defect's structure is a minimum from a search about one site. It needn't be the lowest there, nor its charge the stable one. The cell has one defect for about 100 O, and a uniform background cancels any charge. Its O are matched to the perfect film's by the least movement, which also names any vacant site, and a distance from the defect is from the nearest of that site and its H. r²SCAN and LAK are meta-GGAs, and HSE06 is a screened hybrid. A shift is a core electron's binding energy, as XPS sees it, less its element's mean in the perfect cell. An initial-state shift has no hole, and is that of the depth of r²SCAN's 1s level, for the metals too. A shift with the hole comes from the cost in total energy of taking an electron from one atom's O 1s, In 3d, Ga 2p or Zn 2p shell and out of the cell, while the valence electrons relax, without spin, and the atoms and the other core electrons are held. That cost less the 1s level's depth is set against its mean over eight O, or two atoms of that metal, drawn at random from the perfect cell, and the difference is added to the initial-state shift. A defect's cell is aligned with the perfect one on the levels of the half of the atoms that lie furthest from the defect. The atoms described are any hydroxyl's O, the nearest metal to any H on metal and, where electrons are trapped, the nearby metal or pair of metals whose spheres gain most s electrons in r²SCAN. Beside an H, those must also match the metals that hold the electrons in our DFT code. If that leaves no O or no metal, the most changed one is added, which is that within 4 Å whose 1s level the defect moves most, up or down. In, Ga and Zn count as bonded to O within 2.65, 2.35 and 2.5 Å, and to H within 2.45, 2.2 and 2.25, and H to O within 1.3.", "film's_making": "The film is modelled by 8 cubic, periodic and stoichiometric cells of 168 atoms, with no surface and no hydrogen of their own. A learned potential cooled each from a melt, at 10 K/ps from 1,900 to 700 K, at no pressure. r²SCAN relaxed the cells to zero pressure, though a cube keeps a shear stress of about 1 GPa, and aged them: it put a vacancy (neutral, and +2) or a proton at each O, or a hydride beside each metal atom, relaxed, undid that and relaxed again, and kept any form that was over 0.04 eV lower with no O–O or metal–metal bond. A wider search can still find lower ones. A sputtered or ALD film isn't made so, and its structure may differ.", "known_errors": "An initial-state shift can have the wrong sign beside a defect: in our first 450 or so defects, r²SCAN's hole added 0.4 to 1.0 eV at a hydroxyl, and took 0.3 to 1.0 eV from a metal with trapped electrons, 0.2 ± 0.1 from a hydride's metal and 0.1 ± 0.2 from an O beside a vacancy. Beside a charged defect that was alone, with no free carriers, the shifts would be roughly 0.2 eV higher for each positive charge and lower for each negative one, which can be 100% of them, and that isn't added. The few drawn atoms leave the zero of the shifts with a hole unsure by about 0.04 eV, or 8% of a shift of 0.5 eV. In five defects' cells, a cutoff of 600 eV or four k-points moved r²SCAN's shifts by at most 0.01 eV, or 2% of their mean size. Between gases, such shifts were within about 5% of those of PySCF with all electrons, though each metal had only two or three gases. No larger cell was tried, and no second code has repeated a film.", "lab_check": "Against hydroxyls' measured O 1s shifts in eight crystalline hydroxides and oxyhydroxides, r²SCAN's were 14% (0.16 eV) off on average, mostly too small, which passes our bar of 25%. LAK's and HSE06's were 12% off. In amorphous InGaZnO₄, ZnGa₂O₄ and ZnAl₂O₄, seven separations of O 1s from a metal's line, less the same in that metal's own oxide, were 92% (0.23 eV) off in r²SCAN, which misses that bar, though the sources themselves scatter by 0.1 to 0.3 eV. The shifts of metal–metal bonds in GaSe and InSe had the right sign and were 33% too small, but are too few for a test. No shift at a vacancy or a hydride was checked.", "series": "XPS shifts: added H atoms in amorphous InGaZnO₄", "cell": {"name": "cell 3, site 99", "atoms_with_no_defect": "In24 Ga24 Zn24 O96", "side_Å": 12.92, "film's_density_g/cm³": 5.84}, "charge": "−1", "hydrogen_is": "H on metal", "atoms_within_4_Å_of_the_defect_or_described_below,_by_their_numbers_in_this_cell,_xyz_in_Å": "H 168: 0.00 0.00 0.00; Zn 54: -0.60 -0.22 -1.59; In 2: 0.69 -0.66 1.51; O 162: 0.60 1.43 -1.76; O 139: -2.25 -0.87 -0.56; O 76: -1.22 0.23 2.23; O 74: 2.56 -0.68 0.43; O 154: 0.95 -1.57 -1.96; O 120: 1.59 1.57 1.57; Zn 56: 1.01 2.57 -0.13; In 14: 2.30 0.03 -1.56; Ga 34: -2.67 -0.27 1.13; O 99: -0.48 -2.67 1.41; Zn 53: -1.65 -2.72 -0.15; O 136: -0.87 3.32 0.11; O 89: -1.54 -0.71 -3.26; In 20: -1.81 2.52 2.03; Zn 57: 1.72 -3.12 -1.08; O 90: -3.31 1.47 1.09; O 156: 3.24 1.77 -0.87; O 160: 1.42 -1.43 3.30; O 101: -3.03 1.79 -1.85", "about_this_form": ["This form came from a search for H on metal, which usually isn't the lowest at this charge: in r²SCAN a hydroxyl beside a metal–metal bond is often lower."], "atoms": [{"line": "O 1s of atom 162", "is": "the most changed O within 4 Å", "neighbours_(and_how_many_O_each_metal_has)": "Ga at 1.86 Å (4 O), Zn at 2.03 Å (5 O), Zn at 2.05 Å (4 O), In at 2.21 Å (5 O)", "from_the_defect_Å": 2.35, "in_the_perfect_film": "Ga at 1.90 Å (4 O), Zn at 1.96 Å (4 O), Zn at 2.03 Å (5 O), In at 2.23 Å (5 O)", "moved_from_there_Å": 0.1, "initial-state_shift_in_r²SCAN_eV": 0.29, "of_which_the_change_from_the_perfect_film_eV": -0.38, "shift_with_the_hole_eV": {"r²SCAN": 0.21, "LAK": 0.17, "HSE06": 0.2}}, {"line": "Zn 2p of atom 54", "is": "the nearest metal to an H on metal", "neighbours": "O at 1.97, 2.05, 2.05 and 2.09 Å; H at 1.72 Å; nearest metal In at 2.91 Å", "from_the_defect_Å": 1.72, "in_the_perfect_film": "O at 1.95, 1.96, 1.96 and 2.02 Å; nearest metal In at 2.97 Å", "moved_from_there_Å": 0.16, "initial-state_shift_in_r²SCAN_eV": 0.11, "of_which_the_change_from_the_perfect_film_eV": -0.01, "shift_with_the_hole_eV": {"r²SCAN": -0.15, "LAK": -0.16, "HSE06": -0.19}}], "other_atoms_within_4_Å": {"columns": "the atom (and its neighbours), its distance from the defect in Å, its initial-state shift in r²SCAN, and the change in that from the perfect film, in eV", "rows": ["In 2 (5 O and 1 H, was 5 O) 1.79 -0.08 -0.19", "O 139 (InGaZn2) 2.48 -0.01 -0.23", "O 76 (In2GaZn) 2.55 0.14 -0.26", "O 74 (In4) 2.68 -0.31 -0.31", "O 154 (In2Zn2) 2.68 -0.38 -0.09", "O 120 (In2GaZn) 2.73 0.15 -0.33", "Zn 56 (5 O) 2.76 -0.24 -0.11", "In 14 (5 O) 2.78 -0.10 -0.06", "Ga 34 (4 O) 2.91 0.04 -0.09", "O 99 (InGaZn2, was InZn2) 3.06 -0.37 0.14", "Zn 53 (4 O) 3.18 -0.51 -0.10", "O 136 (In3Zn) 3.43 0.07 -0.05", "O 89 (In2Zn2) 3.67 -0.27 -0.03", "In 20 (6 O) 3.71 0.13 0.08", "Zn 57 (4 O, was 5 O) 3.73 0.02 -0.01", "O 90 (InGa2) 3.78 -0.04 0.09", "O 156 (In2Zn2) 3.79 -0.45 -0.11", "O 160 (In3Zn) 3.87 -0.23 0.09", "O 101 (In2Ga) 3.97 -0.18 -0.08"]}, "initial-state_shifts_in_r²SCAN_of_the_cell's_96_O": {"mean_change_from_the_perfect_film_of_the_13_within_4_Å_eV": -0.12, "greatest_eV": {"here": 0.99, "at_the_same_sites_in_the_perfect_film": 1.0}, "number_over_+0.8_eV": {"here": 2, "at_the_same_sites_in_the_perfect_film": 2}}, "rough_addition_to_the_shifts_beside_the_defect_if_it_were_alone,_with_no_background_or_free_carriers,_as_a_point_charge_in_the_film's_calculated_static_permittivity_eV": -0.2, "mean_seconds_for_one_hole_on_16_vCPUs,_with_the_last_two_starting_from_r²SCAN's_orbitals": {"the start in PBEsol": 312, "r²SCAN": 606, "LAK": 593, "HSE06": 3054}, "run_times": ["r²SCAN ground state, with core levels and field gradients, in VASP, 2 runs (168 to 169 atoms): 440 to 671 s each on 16 vCPUs (AMD EPYC, Intel Xeon).", "single points with a core hole in r²SCAN, then LAK, then HSE06, in VASP, 2 runs (169 atoms): 4,247 to 4,888 s each on 16 vCPUs (AMD EPYC).", "LAK ground state, with core levels and field gradients, in VASP (169 atoms): 638 s on 16 vCPUs (Intel Xeon).", "HSE06 ground state, with core levels and field gradients, in VASP (169 atoms): 3,407 s on 16 vCPUs (AMD EPYC)."]}